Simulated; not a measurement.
{"formula": "V4Rh4Pd5", "space_group": "I4/m", "property": "magnetic ordering temperature, exchange couplings and magnons", "method": {"name": "r²SCAN linear response, with a classical Monte Carlo", "program": "The DFT code and UppASD 6.0.2"}, "notes": ["The spins are turned slightly, with all the electrons free to relax, and the energy is mapped on E = −Σ J e·e over pairs of unit vectors, so a positive J favours parallel spins.", "The model leaves out anisotropy, which can hold a collinear order against a small gain.", "The Curie–Weiss temperature is much rougher than an ordering temperature, and can have the wrong sign where couplings compete.", "A coupling's neighbours are the number of such pairs that an atom of its first site has, on average.", "The remaining notes are on the crystal's structure and ground state.", "r²SCAN can give a metal moments that are too large, or that the real one lacks, and can choose the wrong order."], "caution": "Some of these results are doubtful; see the notes after them.", "structure": {"cell": {"a": 9.724, "c": 3.869}, "sites": [["V", "8h", 0.1426, 0.2417, 0], ["Rh", "8h", 0.0918, 0.6228, 0], ["Pd", "2a", 0, 0, 0], ["Pd", "8h", 0.3089, 0.4501, 0]], "relaxed_in": "r²SCAN", "starting_structure": "a calculated one from the Alexandria database"}, "values": {"curie_temperature_K": null, "mean_field_temperature_K": null, "curie_weiss_temperature_K": 152, "model_keeps_the_order": false, "magnon_bandwidth_meV": null, "mean_spins_with_what_they_induce_μB": {"V": 0.84}, "chief_couplings": [{"pair": "V–V", "distance_Å": 2.85, "neighbours": 2, "J_meV": 16.3}, {"pair": "V–V", "distance_Å": 3.86, "neighbours": 2, "J_meV": -3.8}, {"pair": "V–V", "distance_Å": 3.86, "neighbours": 2, "J_meV": 1.1}, {"pair": "V–V", "distance_Å": 4.49, "neighbours": 4, "J_meV": -2.1}, {"pair": "V–V", "distance_Å": 5.46, "neighbours": 5, "J_meV": 2.7}, {"pair": "V–V", "distance_Å": 5.74, "neighbours": 1, "J_meV": -1.9}, {"pair": "V–V", "distance_Å": 7.14, "neighbours": 4, "J_meV": 0.7}, {"pair": "V–V", "distance_Å": 7.14, "neighbours": 4, "J_meV": 0.1}, {"pair": "V–V", "distance_Å": 9.64, "neighbours": 2, "J_meV": 1.1}, {"pair": "V–V", "distance_Å": 9.64, "neighbours": 4, "J_meV": 0.1}]}, "ground_state": {"method": "r²SCAN", "program": "dft", "energy_above_hull_meV_per_atom": 93, "magnetic_order": "ferromagnetic", "kind_of_order_is_decided_in_this_method": false}, "notes_on_the_results": {"notes": ["In this calculation it is a metal. The moment on Rh (0.17 μB) counts as induced, and not as a spin. Induced moments are by Hirshfeld's partitioning.", "All of one atom's couplings add up to: V +39.2 meV. The model fades them out between 12 and 24 Å, and each sum is of the faded ones, though the chief couplings are given whole.", "Cooled in UppASD, the model ends in a spiral with a period of about 6.1 Å, 1.5 meV per spin below this order. That gain is 7.3% of the cooled state's energy. In that state the V–V pairs at 2.85 Å that are parallel in this order have a mean cosine of +0.55, and the V–V pairs at 3.86 Å that are parallel in this order have a mean cosine of −0.69.", "In a classical Monte Carlo (UppASD) the cooled state orders at 64 K, against 163 K in mean field. Since that state isn't the collinear order that was calculated, neither of its temperatures is given as a value. Couplings from small turns may not hold so far from the calculated order, so they suggest only that turning some spins would lower it. Moments this small change their size as they turn, which the model leaves out, so the temperatures may be wrong by a factor of two or more.", "The response is on a k-mesh of 648 points, with a smearing of 0.1 eV.", "A metal's distant couplings converge slowly. In our test on 142 metals of up to 16 atoms, by the force theorem, a k-mesh 1.5 times as fine, with the couplings faded out by 36 Å, changed the mean-field temperature by a median 1%. It changed those stiffnesses and magnon speeds that we would give as values by a median 3%, and one in ten by over 14%, and it reversed the order's stability against small turns in 9 of the metals.", "The remaining notes are on the crystal's structure and ground state.", "The magnetic order is undecided, since the lowest states are too close to rank with confidence."]}, "run_times": {"this_property": ["r²SCAN single point (13 atoms, 81 k-points, spin-polarised, light settings): 15 s on 4 vCPUs (Intel Xeon).", "r²SCAN single point with exchange couplings (13 atoms, 648 k-points, spin-polarised): 60 min on 16 vCPUs (Intel Xeon).", "UppASD, classical Heisenberg Monte Carlo temperature scan with the model's ground state (4 spins and 2,528 couplings per cell, supercells of some thousands of spins): 16 min on 4 vCPUs (Intel Xeon).", "Together these used 17 vCPU-hours."]}}